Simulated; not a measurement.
{"formula": "PdPt9Sb2", "space_group": "P4/mmm", "property": "plasma frequency and Fermi velocity", "method": {"name": "r²SCAN", "program": "The DFT code and BoltzTraP2 26.3.1", "known_error": "In our tests on 28 metals, its plasma frequencies missed the measured ones by 13% in the median and were mostly too high, most of all in the magnets Fe and FeSn, at 1.7 and 2.6 times the measured."}, "notes": ["BoltzTraP2 interpolated the bands from 676 irreducible k-points. The sums over the Fermi surface are at 300 K, without spin–orbit coupling. The plasma frequency is Drude's, unscreened. All electrons are taken to have one mean free path λ, which isn't calculated. Correlations that make electrons heavier are left out."], "values": {"plasma_frequency_eV": 3.2, "rms_fermi_velocity_1e5_m_per_s": 3.03, "resistivity_times_mean_free_path_1e-16_ohm_m2": 16.6, "lowest_plasma_frequency_eV": 2.47, "highest_plasma_frequency_eV": 3.5, "resistivity_times_mean_free_path_along_best_axis_1e-16_ohm_m2": 14.5, "resistivity_times_mean_free_path_along_worst_axis_1e-16_ohm_m2": 23.7}, "structure": {"cell": {"a": 3.981, "c": 12.223}, "sites": [["Pd", "1a", 0, 0, 0], ["Pt", "1c", 0.5, 0.5, 0], ["Pt", "2e", 0, 0.5, 0.5], ["Pt", "2h", 0.5, 0.5, 0.3384], ["Pt", "4i", 0, 0.5, 0.1621], ["Sb", "2g", 0, 0, 0.3166]], "relaxed_in": "r²SCAN", "starting_structure": "a calculated one from the Alexandria database"}, "ground_state": {"method": "r²SCAN", "program": "dft", "energy_above_hull_meV_per_atom": 59, "magnetic_order": "none"}, "notes_on_the_results": {"notes": ["The plasma frequency is 3.50 eV in the ab plane and 2.47 along c, with a root mean square of 3.20. On their own k-mesh, these sums have 0.69 states per eV and atom at the Fermi level.", "The resistivity times λ is 14.5 × 10⁻¹⁶ Ω m² in the ab plane and 23.7 along c, with a harmonic mean of 16.6."]}, "run_times": {"this_property": ["r²SCAN single point with band energies (12 atoms, 256 k-points, bands at 50 k-points): 43 s on 4 vCPUs (Intel Xeon).", "r²SCAN single point with band energies, 6 runs (12 atoms, 256 k-points): from 20 s (bands at 126 k-points) to 56 s (bands at 320 k-points) on 16 vCPUs, summing to 3.2 min.", "BoltzTraP2, band interpolation and Boltzmann transport, 4 runs (12 atoms, 11 bands): from 4 s (50 irreducible k-points) to 9 s (676 irreducible k-points) on 4 vCPUs (Intel Xeon), summing to 21 s.", "Together these used 56 vCPU-minutes."]}}